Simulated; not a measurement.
{"formula": "Cu2MnAlSe4", "space_group": "I-42m", "property": "plasma frequency and Fermi velocity", "method": {"name": "r²SCAN", "program": "The DFT code and BoltzTraP2 26.3.1", "known_error": "In our tests on 28 metals, its plasma frequencies missed the measured ones by 13% in the median and were mostly too high, most of all in the magnets Fe and FeSn, at 1.7 and 2.6 times the measured."}, "notes": ["BoltzTraP2 interpolated the bands from 114 irreducible k-points. The sums over the Fermi surface are at 300 K, without spin–orbit coupling. The plasma frequency is Drude's, unscreened. All electrons are taken to have one mean free path λ, which isn't calculated. Correlations that make electrons heavier are left out.", "These are the figures of the magnetic order that is given, and can change much with that order.", "The remaining notes are on the crystal's structure and ground state.", "Without a U, r²SCAN can turn an insulating sulfide or selenide with moments into a metal, as r²SCAN did GaV₄S₈ in our tests, though most such metals had no gap in HSE06 either.", "r²SCAN can give a metal moments that are too large, or that the real one lacks, and can choose the wrong order."], "caution": "The crystal's structure or ground state is in some doubt; see the notes after the results.", "values": {"plasma_frequency_eV": 2.2, "rms_fermi_velocity_1e5_m_per_s": 3.12, "resistivity_times_mean_free_path_1e-16_ohm_m2": 35.2, "lowest_plasma_frequency_eV": 1.98, "highest_plasma_frequency_eV": 2.31, "resistivity_times_mean_free_path_along_best_axis_1e-16_ohm_m2": 31.8, "resistivity_times_mean_free_path_along_worst_axis_1e-16_ohm_m2": 45.0, "spin_polarisation_of_current_percent": 100}, "structure": {"cell": {"a": 5.619, "c": 11.164}, "sites": [["Cu", "4d", 0, 0.5, 0.25], ["Mn", "2a", 0, 0, 0], ["Al", "2b", 0, 0, 0.5], ["Se", "8i", 0.2426, 0.2426, 0.3716]], "relaxed_in": "r²SCAN", "starting_structure": "a calculated one from the Alexandria database"}, "ground_state": {"method": "r²SCAN", "program": "dft", "energy_above_hull_meV_per_atom": 8, "magnetic_order": "ferromagnetic"}, "notes_on_the_results": {"notes": ["The plasma frequency is 2.31 eV in the ab plane and 1.98 along c, with a root mean square of 2.20.", "The resistivity times λ is 31.8 × 10⁻¹⁶ Ω m² in the ab plane and 45.0 along c, with a harmonic mean of 35.2.", "The mean plasma frequency is 2.20 eV for the majority spin and 0.01 eV for the minority spin, which add in squares. In these sums the two spins have 0.42 and 0.00 states per eV and atom. With one relaxation time, the current's spin polarisation is 100%, in favour of the majority spin.", "The remaining notes are on the crystal's structure and ground state.", "The Mn ions lie on a symmetry axis and, by a rough count from the net moment, may have their d level partly filled. Uniform strains that split it led to no clearly lower state, but no run started from a Jahn–Teller distortion that alternates from ion to ion. So r²SCAN could have missed a gap that needs such a distortion, or an order of the orbitals or charges."]}, "run_times": {"this_property": ["r²SCAN single point with band energies, 3 runs (8 atoms, 600 k-points, spin-polarised): from 18 s (bands at 50 k-points) to 56 s (bands at 320 k-points) on 16 vCPUs (AMD EPYC), summing to 1.7 min.", "BoltzTraP2, band interpolation and Boltzmann transport, 2 runs (8 atoms, 7 bands): 3 s (50 irreducible k-points) and 3 s (114 irreducible k-points) on 4 vCPUs (AMD EPYC).", "Together these used 27 vCPU-minutes."]}}